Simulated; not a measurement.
{"formula": "Ho6FeBi2", "space_group": "P-62m", "property": "orbital make-up of the electronic states", "method": {"name": "r²SCAN+rVV10, with Löwdin's projections of the states", "program": "our DFT code", "known_error": "In our tests on 61 crystals, our DFT code and VASP agreed within 0.05 eV on a centre and 1 point on a share nine times in ten, but another choice of orbitals often changes a share by 10 to 60% of itself, and typically moves a centre by 0.1 eV, or by 0.3 for an early metal's d and 0.7 for a metal's p."}, "notes": ["Our DFT code projects the states on free atoms' orbitals, made orthogonal by Löwdin's method, and our own script averages over energy, so counts and shares are approximate.", "A shell's centre is the mean energy of the middle 80% of its filled states, over all its element's atoms, and its marks are the means around their 10% and 90% points. Its count includes its share of the bonds, so a formally empty shell has one too.", "Energies are from the Fermi level, and states are counted down to −12 eV, or −17 for Ho 5d, Bi 6s and Bi 6p. A shell may have gaps between its marks, so its centre is a mean and needn't be a level. Weight in a distant band can pull a mark far out, and the centre too.", "Densities of states are of both spins, and are converged to about 5%, except beside narrow peaks and in dips. Those at the Fermi level are averaged over about 0.1 eV, so beside a steep edge they take in its tail.", "The rest of the states lies in shells that aren't named, such as most elements' outer s, or in no orbital, as between the atoms. Most metals' empty p shells aren't projected on, so their neighbours' counts and shares take in part of that weight.", "The d shell of Ho is wide enough to take in part of the neighbours' states, so its weight in the filled states and at the Fermi level can be too high.", "These states are calculated without spin–orbit coupling, which would split Bi 6p.", "The remaining notes are on the crystal's structure and ground state.", "Ho is calculated as trivalent, with its 4f electrons held in the core, so their moment and levels are left out. Its PAW file is pslibrary's, regenerated with an added f projector that was set by agreement with VASP.", "The ground state's values with spin–orbit coupling are our DFT code's without it, plus the changes that VASP finds in r²SCAN, since our DFT code can't add it with our PAW files that hold 4f electrons in the core.", "r²SCAN+rVV10 can give a metal moments that are too large, or that the real one lacks, and can choose the wrong order."], "values": {"filled_shells": {"Ho 5d": {"electrons_per_atom": 2.1, "centre_eV": -1.65, "lower_mark_eV": -4.6, "upper_mark_eV": -0.3}, "Fe 3d": {"electrons_per_atom": 6.7, "centre_eV": -2.53, "lower_mark_eV": -3.3, "upper_mark_eV": -0.9}, "Bi 6s": {"electrons_per_atom": 1.6, "centre_eV": -11.37, "lower_mark_eV": -11.7, "upper_mark_eV": -10.1}, "Bi 6p": {"electrons_per_atom": 3.8, "centre_eV": -3.0, "lower_mark_eV": -4.4, "upper_mark_eV": -1.2}}, "states_at_the_fermi_level_per_eV_per_atom": 0.69, "mean_states_per_eV_per_atom_in_ranges_from_the_fermi_level": {"−1.5 to 0 eV": 0.88, "−0.3 to 0 eV": 0.61, "0 to 0.3 eV": 0.82, "0 to 1.5 eV": 0.85}, "shares_at_the_fermi_level_percent": {"Ho 5d": 81, "Fe 3d": 4, "Bi 6p": 3, "the rest": 10}, "states_at_the_fermi_level_per_eV_per_atom_of_its_element": {"Ho 5d": 0.84, "Fe 3d": 0.28, "Bi 6s": 0.011, "Bi 6p": 0.11}}, "structure": {"cell": {"a": 8.233, "c": 4.144}, "sites": [["Ho", "3f", 0.3959, 0, 0], ["Ho", "3g", 0.7665, 0, 0.5], ["Fe", "1a", 0, 0, 0], ["Bi", "2d", "1/3", "2/3", 0.5]], "relaxed_in": "r²SCAN+rVV10", "starting_structure": "a measured one from the Crystallography Open Database"}, "ground_state": {"method": "r²SCAN+rVV10", "program": "our DFT code", "energy_above_hull_meV_per_atom": 0, "magnetic_order_without_4f_moments": "ferrimagnetic"}, "notes_on_the_results": {"notes": ["Within 1.5 eV of the Fermi level the density of states, per eV and atom and averaged over about 0.1 eV, is highest (1.35) at +0.40 eV. It stays above half of that from −0.03 to +1.23 eV. Within 1.5 eV of the Fermi level it is lowest (0.41) at −0.30 eV."]}, "run_times": {"this_property": ["Our DFT code, r²SCAN+rVV10 single point with density of states (9 atoms, 225 k-points, 1,296-point k-mesh for the density of states, spin-polarised): 59 s on 16 vCPUs (AMD EPYC)."]}}